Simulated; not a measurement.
{"series": "Loss of Me from BMeₙ(NH2)₃₋ₙ as a radical, in the gas", "what_changes": "the number of Me ligands, n", "about": "These values are gathered from the members' own records, and the series may have further members that aren't given here. A pair of members is compared in the methods that have both. The methods disagree on it if two put it in opposite orders, each by more than any stated margin, and it's otherwise too close to tell if one is within that margin. Signs are counted likewise. A percentage is null where the mean size is within the margin. Agreement between methods doesn't show that they're right.", "quantities": [{"quantity": "the reaction's enthalpy at 298 K, in kJ/mol", "methods_and_checks": ["Single points, in Gaussian bases, on PBE0-D3(BJ) structures, with shared vibrational and spin–orbit terms. CCSD(T) is in a triple-zeta basis, with MP2's correction to quadruple zeta. A member may never have been made. The check that follows covers only the members that are marked as within it. On 36 measured main-group bond enthalpies (nearly all to H, halogens or alkyls, and none of them to Ga or In), ωB97M-V is off by a mean of 10 kJ/mol (3.1%), and passes the marks that were set beforehand."], "members": [{"member": "BMe(NH2)2", "ωB97M-V": 446.3, "PBE0-D3(BJ)": 425.4, "r²SCAN-D4": 403.6, "ωB97M(2)": 443.5, "CCSD(T)": 435.6}, {"member": "BMe2(NH2)", "ωB97M-V": 441.6, "PBE0-D3(BJ)": 422.2, "r²SCAN-D4": 400.4, "ωB97M(2)": 439.6, "CCSD(T)": 431.0}, {"member": "BMe3", "ωB97M-V": 439.2, "PBE0-D3(BJ)": 420.7, "r²SCAN-D4": 399.6, "ωB97M(2)": 437.4, "CCSD(T)": 428.7}], "agreement": {"margin": 4.0, "all methods": {"on_each_member's_sign": {"agree": 3, "disagree": 0}, "on_each_pair's_order": {"agree": 0, "disagree": 0, "too_close_to_tell": 3}}, "PBE0-D3(BJ) against ωB97M-V": {"on_each_member's_sign": {"agree": 3, "disagree": 0}, "on_each_pair's_order": {"agree": 1, "disagree": 0, "too_close_to_tell": 2}, "mean_difference": -19.6, "mean_absolute_difference_as_percent_of_the_mean_size": 4.4, "mean_absolute_difference_in_changes_between_members_as_percent_of_their_mean_size": 33.8}, "r²SCAN-D4 against ωB97M-V": {"on_each_member's_sign": {"agree": 3, "disagree": 0}, "on_each_pair's_order": {"agree": 0, "disagree": 0, "too_close_to_tell": 3}, "mean_difference": -41.2, "mean_absolute_difference_as_percent_of_the_mean_size": 9.3, "mean_absolute_difference_in_changes_between_members_as_percent_of_their_mean_size": 43.7}, "ωB97M(2) against ωB97M-V": {"on_each_member's_sign": {"agree": 3, "disagree": 0}, "on_each_pair's_order": {"agree": 1, "disagree": 0, "too_close_to_tell": 2}, "mean_difference": -2.2, "mean_absolute_difference_as_percent_of_the_mean_size": 0.5, "mean_absolute_difference_in_changes_between_members_as_percent_of_their_mean_size": 14.1}, "CCSD(T) against ωB97M-V": {"on_each_member's_sign": {"agree": 3, "disagree": 0}, "on_each_pair's_order": {"agree": 2, "disagree": 0, "too_close_to_tell": 1}, "mean_difference": -10.6, "mean_absolute_difference_as_percent_of_the_mean_size": 2.4, "mean_absolute_difference_in_changes_between_members_as_percent_of_their_mean_size": 2.8}}}, {"quantity": "the length of the bond that breaks, in Å", "methods_and_checks": ["Relaxed in PBE0-D3(BJ), in the DFT code. On 33 measured gas-phase bond lengths, PBE0-D3(BJ) is off by a mean of 0.009 Å (0.5%), and passes the marks that were set beforehand."], "members": [{"member": "BMe(NH2)2", "PBE0-D3(BJ)": 1.581}, {"member": "BMe2(NH2)", "PBE0-D3(BJ)": 1.577}, {"member": "BMe3", "PBE0-D3(BJ)": 1.568}]}]}